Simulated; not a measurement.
{"formula": "RhPt2Ga2", "space_group": "P-3m1", "property": "Bader charges", "method": {"name": "r²SCAN, with Bader's analysis of the density", "program": "our DFT code", "known_error": "In our tests on over 100 crystals, our DFT code's and VASP's mean charges of an element differed by 0.01 e in the median, and by about 0.3 e at most, in perchlorates, where our DFT code's match a calculation with all the electrons."}, "notes": ["A Bader charge is not an oxidation state: in a salt it's usually smaller, and in an alloy it also counts how the atoms share the space.", "Our own script averages the atoms' charges, and gives any maximum of the density on a bond between two like atoms of a non-metal or metalloid to those atoms.", "Electrons between the atoms, as in an electride, count as an atom's unless the density has a maximum there.", "The values leave out spin–orbit coupling."], "structure": {"cell": {"a": 4.137, "c": 5.2}, "sites": [["Rh", "1a", 0, 0, 0], ["Pt", "2d", "1/3", "2/3", 0.3308], ["Ga", "2d", "1/3", "2/3", 0.8156]], "relaxed_in": "r²SCAN", "starting_structure": "a calculated one from the Alexandria database"}, "values": {"mean_charges_e": {"Rh": -0.36, "Pt": -0.66, "Ga": 0.83}, "mean_basin_volumes_Å3": {"Rh": 16.6, "Pt": 20.0, "Ga": 10.2}}, "ground_state": {"method": "r²SCAN", "program": "our DFT code", "energy_above_hull_meV_per_atom": 32, "magnetic_order": "none"}, "run_times": {"this_property": ["Our DFT code, r²SCAN single point with Bader charges (5 atoms, 1,152 k-points): 14 s on 4 vCPUs (AMD EPYC)."]}}